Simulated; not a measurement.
{"material": "amorphous SiO₂/largely crystalline HfO₂ with an oxide layer of 50% Pa and 50% Ti, at 3.6×10¹⁴ cations/cm²", "family": "thinner and thicker dipole layers between amorphous silica and largely crystalline hafnia", "design": {"dopant": "Pa", "codopant": "Ti", "share": 50, "cations": 4}, "added_cations_1e14_per_cm2": {"Pa": 1.81, "Ti": 1.81}, "method": "Learned potentials made this structure. NEP89 quenched the two films, and PET-MAD relaxed them, and then, with every mass set to 25 u, melted the middle of the stack at 5000 K, held it at 3200 K for 4.5 ps, cooled it to 1400 K in 9 ps and then to 100 K, and relaxed it. r²SCAN at 500 eV (PAW, Γ point, dipole correction) then relaxed it for up to 12 steps, towards 0.12 eV/Å. Atoms tagged 0 stayed where the potentials put them, and those tagged 2 moved as one body. The undoped stacks' and crystalline oxides' values were calculated beforehand in the DFT code, with the same PAW files. A threshold shift is the vacuum step of a blank, which is the same stack with a layer of HfO₂, less this stack's. The blank's layer has as many cations as this one. What HSE06 adds to the blank is taken from a blank with eight. No cell was tested for whether bonds still join the silica to the hafnia.", "check_against_measurements": "At this dose the method failed its check. With La, Al and Y, mean shifts from the blank were 0.165 V off, where predicting no shift gives 0.166, though the three came out in the measured order. From the stack with no layer, which wasn't the check's zero, they were 0.05 V off. The measured values were interpolated or scaled from other doses, and the other elements and quantities are unchecked at this one. No measured shift was compared for Pa. Measured with Ti alone, in other stacks: about +0.25 V for 1 nm of its oxide (Maeng et al., Applied Physics Letters 96, 082905, 2010).", "limits": "There is no silicon channel, gate metal or fixed charge, and the layer was put at the interface by hand. The potentials have no explicit long-range electrostatics. PET-MAD's energies favour large dipoles more than r²SCAN's do, so it probably exaggerates differences between layers. The slab's free faces can set its gap. The melt's height is fixed by an assumed volume for each oxide, which the added thickness mostly repeats.", "note": "This is one small glass. Its step scatters from glass to glass by 0.6 to 1.2 V, depending on the layer, so only the mean of many is a prediction. A state's shares are as the DFT code divides it among the atoms, and another division would give other shares.", "zero_of_the_shifts": "The blank only adds HfO₂ to HfO₂, which should shift nothing, yet its vacuum step lies 0.21 ± 0.05 V from that of the stack with no layer, for an unknown cause. So the zero of these shifts is unsure by about that much, and those from the blank were mostly more negative than the measured ones. This layer's mean shift is negative from the blank and positive from the stack with no layer, so the calculation doesn't show which way it moves a threshold.", "threshold_shift_of_all_cells_V": {"mean": -0.113, "standard_error": 0.058, "cells": 128, "mean_from_the_stack_with_no_layer": 0.1}, "r2SCAN": {"vacuum_step_hafnia_less_silica_eV": -2.061, "slab_gap_eV": 2.629, "highest_filled_state_shares": {"Si": 0.02, "O": 0.95, "Hf": 0.02, "Ti": 0.01, "Pa": 0.0}, "lowest_empty_state_shares": {"Si": 0.0, "O": 0.11, "Hf": 0.01, "Ti": 0.0, "Pa": 0.88}, "threshold_shift_V": 0.088, "largest_force_left_eV_per_angstrom": 0.813, "dopants": {"Pa": {"effective_coordination_number": 5.66, "oxygen_bond_angstrom": 2.205, "share_of_its_oxygens_on_Si": 0.15, "share_of_its_oxygens_on_Hf": 0.85}, "Ti": {"effective_coordination_number": 4.71, "oxygen_bond_angstrom": 1.907, "share_of_its_oxygens_on_Si": 0.4, "share_of_its_oxygens_on_Hf": 0.7}}, "Si_O_Si_bridges": 42, "oxygens_on_one_Si": 12, "O_O_bonds": 0}, "structure_from_the_learned_potentials": {"cell_angstrom": [10.5, 10.5, 28.0], "elements": "Si O O O O O Si Si Si O O Si O O O O Si O Si O O Si Si O O O Si O O Si O O Si Si O Si O Si O O Si Si Si O O O O O Si O O O O O O O O O Si O O O Si O Si O Si O O O Si O Hf Hf Hf O O O O O O O O O O O O Hf Hf Hf O O Hf Hf Hf O Hf Hf O Hf Hf O O O O O Hf O O O Hf Hf O Hf O O O Hf O Hf O O O O O O O O Hf O O O O O O Hf Hf Hf O Hf O O O O O O O O O O Ti O O Pa O Pa Ti", "tags": "1110001011101001010110000001010001111000110010010101001010110110100101012222112221122111111211222121212111221111211122122111122222122121222111221111111111111", "positions_angstrom": [[7.527, 5.351, 10.852], [8.852, 5.109, 9.936], [5.07, 10.22, 10.323], [1.648, 9.165, 5.674], [3.771, 7.743, 5.296], [7.476, 1.032, 5.937], [3.877, 9.148, 13.67], [8.667, 5.42, 8.35], [3.845, 6.757, 11.575], [6.318, 2.564, 16.693], [2.9, 5.42, 11.548], [5.131, 8.196, 6.083], [9.613, 8.172, 10.722], [7.151, 5.95, 8.23], [3.136, 3.356, 7.239], [0.448, 4.754, 12.069], [9.757, 3.975, 6.328], [6.436, 4.169, 10.539], [4.71, 3.02, 7.211], [5.034, 8.911, 14.824], [1.744, 4.341, 9.46], [0.182, 9.459, 6.29], [2.316, 7.725, 5.992], [6.136, 0.165, 7.959], [9.752, 8.157, 5.953], [8.655, 4.036, 7.516], [6.038, 0.501, 6.4], [2.648, 0.276, 11.144], [9.465, 2.635, 5.523], [1.736, 4.341, 11.114], [4.958, 1.707, 6.273], [1.26, 6.576, 5.573], [10.224, 6.617, 6.138], [4.22, 0.569, 11.409], [3.833, 2.752, 15.779], [5.823, 2.712, 10.198], [5.892, 4.623, 14.155], [5.891, 5.716, 7.241], [1.317, 1.88, 8.541], [0.708, 3.971, 7.045], [6.432, 0.087, 9.519], [0.242, 4.058, 13.54], [0.189, 0.71, 8.7], [9.818, 6.382, 7.709], [8.004, 8.688, 12.381], [0.458, 9.828, 7.866], [9.933, 0.17, 5.574], [6.949, 1.534, 10.08], [9.016, 1.282, 6.29], [10.163, 5.066, 14.721], [6.062, 6.858, 6.067], [0.034, 0.61, 10.292], [9.345, 1.273, 7.911], [4.539, 5.926, 8.133], [3.756, 7.397, 10.05], [2.402, 7.455, 7.602], [7.14, 6.918, 10.516], [9.585, 5.311, 5.4], [9.7, 8.655, 12.302], [5.273, 6.289, 12.231], [4.741, 8.423, 7.654], [4.439, 10.475, 12.901], [6.437, 5.9, 13.325], [5.104, 2.772, 8.756], [7.964, 8.271, 10.77], [5.697, 9.625, 5.577], [1.774, 3.389, 8.11], [8.993, 2.804, 16.271], [5.662, 4.224, 6.642], [1.034, 7.645, 16.383], [3.788, 7.325, 8.409], [7.49, 9.415, 9.767], [4.397, 4.453, 22.264], [7.897, 9.705, 22.282], [6.147, 1.788, 21.167], [7.897, 0.673, 20.89], [7.85, 0.333, 17.676], [7.406, 8.171, 17.186], [6.149, 8.411, 22.651], [4.398, 3.2, 20.679], [7.901, 8.455, 20.697], [6.17, 1.898, 19.075], [10.493, 7.592, 13.191], [6.145, 5.6, 22.697], [6.144, 0.354, 22.703], [2.715, 0.747, 16.764], [4.931, 10.171, 17.357], [3.336, 9.127, 16.524], [4.42, 6.204, 18.416], [5.342, 4.026, 15.892], [9.741, 2.739, 13.51], [4.397, 0.672, 20.882], [8.014, 2.285, 18.072], [0.846, 7.643, 18.359], [4.397, 9.707, 22.279], [0.897, 0.674, 20.883], [0.897, 4.454, 22.27], [7.751, 6.139, 18.054], [4.399, 8.452, 20.696], [7.042, 8.81, 15.257], [7.896, 4.453, 22.268], [7.463, 0.254, 14.632], [2.647, 0.357, 22.7], [2.429, 1.895, 19.014], [4.011, 7.321, 16.924], [2.538, 6.696, 19.106], [2.649, 7.043, 21.176], [9.644, 3.161, 22.643], [6.176, 6.953, 19.134], [1.676, 3.71, 14.214], [1.741, 3.982, 18.666], [0.908, 0.598, 18.072], [9.65, 8.413, 22.653], [10.14, 7.186, 15.089], [9.114, 8.903, 15.139], [0.554, 5.379, 17.921], [7.898, 5.928, 20.884], [9.646, 1.791, 21.171], [2.624, 9.356, 14.67], [9.649, 7.044, 21.178], [2.649, 5.602, 22.697], [2.09, 9.326, 18.175], [9.826, 1.729, 18.97], [10.147, 9.493, 18.377], [9.346, 7.208, 19.007], [2.648, 3.161, 22.635], [0.892, 3.201, 20.685], [9.648, 0.356, 22.704], [2.647, 1.79, 21.166], [7.897, 3.201, 20.682], [1.064, 3.118, 16.996], [9.647, 5.601, 22.697], [0.899, 5.926, 20.883], [1.333, 1.116, 13.676], [0.898, 8.452, 20.696], [8.231, 9.23, 18.666], [0.897, 9.708, 22.278], [6.148, 7.044, 21.176], [6.146, 3.159, 22.636], [1.95, 2.089, 15.302], [0.309, 0.776, 16.14], [6.94, 7.044, 14.349], [4.398, 5.926, 20.879], [2.647, 8.414, 22.65], [5.99, 5.352, 17.222], [7.728, 5.37, 12.455], [1.793, 2.747, 11.473], [10.15, 10.18, 12.638], [4.724, 2.133, 11.28], [3.472, 7.977, 12.599], [1.156, 1.061, 11.746], [3.622, 4.319, 18.063], [8.912, 6.127, 16.421], [4.48, 1.571, 17.841], [8.585, 4.326, 18.183], [9.412, 0.788, 14.478], [9.849, 4.381, 16.65]]}, "structure_after_r2SCAN": {"cell_angstrom": [10.5, 10.5, 28.0], "elements": "Si O O O O O Si Si Si O O Si O O O O Si O Si O O Si Si O O O Si O O Si O O Si Si O Si O Si O O Si Si Si O O O O O Si O O O O O O O O O Si O O O Si O Si O Si O O O Si O Hf Hf Hf O O O O O O O O O O O O Hf Hf Hf O O Hf Hf Hf O Hf Hf O Hf Hf O O O O O Hf O O O Hf Hf O Hf O O O Hf O Hf O O O O O O O O Hf O O O O O O Hf Hf Hf O Hf O O O O O O O O O O Ti O O Pa O Pa Ti", "tags": "1110001011101001010110000001010001111000110010010101001010110110100101012222112221122111111211222121212111221111211122122111122222122121222111221111111111111", "positions_angstrom": [[7.52, 5.417, 10.811], [8.857, 5.121, 9.938], [5.366, 10.134, 10.404], [1.648, 9.165, 5.674], [3.771, 7.743, 5.296], [7.476, 1.032, 5.937], [3.705, 9.009, 13.541], [8.667, 5.42, 8.35], [3.779, 6.744, 11.509], [5.981, 2.203, 16.494], [2.915, 5.37, 11.506], [5.131, 8.196, 6.083], [9.718, 8.141, 10.678], [7.151, 5.95, 8.23], [3.136, 3.356, 7.239], [0.444, 4.615, 12.019], [9.757, 3.975, 6.328], [6.446, 4.196, 10.541], [4.71, 3.02, 7.211], [4.819, 8.592, 14.686], [1.715, 4.374, 9.421], [0.182, 9.459, 6.29], [2.316, 7.725, 5.992], [6.136, 0.165, 7.959], [9.752, 8.157, 5.953], [8.655, 4.036, 7.516], [6.038, 0.501, 6.4], [2.842, 0.272, 10.818], [9.465, 2.635, 5.523], [1.758, 4.302, 11.057], [4.958, 1.707, 6.273], [1.26, 6.576, 5.573], [10.224, 6.617, 6.138], [4.36, 0.476, 11.349], [3.585, 2.482, 15.614], [5.886, 2.714, 10.168], [5.818, 4.705, 14.012], [5.891, 5.716, 7.241], [1.317, 1.88, 8.541], [0.708, 3.971, 7.045], [6.604, 0.106, 9.468], [0.255, 3.909, 13.481], [0.189, 0.71, 8.7], [9.818, 6.382, 7.709], [8.03, 8.896, 12.183], [0.458, 9.828, 7.866], [9.933, 0.17, 5.574], [7.066, 1.589, 9.994], [9.016, 1.282, 6.29], [9.897, 4.795, 14.563], [6.062, 6.858, 6.067], [0.052, 0.547, 10.291], [9.345, 1.273, 7.911], [4.539, 5.926, 8.133], [3.734, 7.408, 10.022], [2.402, 7.455, 7.602], [7.198, 6.998, 10.462], [9.585, 5.311, 5.4], [9.714, 8.636, 12.253], [5.24, 6.449, 12.185], [4.741, 8.423, 7.654], [4.39, 10.299, 12.826], [6.379, 6.02, 13.264], [5.104, 2.772, 8.756], [8.077, 8.337, 10.621], [5.697, 9.625, 5.577], [1.774, 3.389, 8.11], [8.615, 2.308, 15.969], [5.662, 4.224, 6.642], [0.013, 7.24, 16.165], [3.788, 7.325, 8.409], [7.73, 9.464, 9.542], [3.965, 3.93, 21.999], [7.465, 9.182, 22.017], [5.715, 1.265, 20.902], [7.465, 0.15, 20.625], [7.447, -0.214, 17.226], [7.132, 7.717, 17.071], [5.716, 7.888, 22.386], [3.966, 2.676, 20.414], [7.468, 7.931, 20.432], [5.819, 1.366, 18.81], [10.088, 7.387, 13.205], [5.713, 5.077, 22.432], [5.712, -0.169, 22.438], [2.452, 0.474, 16.543], [4.751, 9.944, 16.987], [3.153, 8.846, 16.325], [3.946, 5.724, 18.155], [5.168, 3.672, 15.505], [10.04, 2.401, 13.484], [3.965, 0.149, 20.617], [7.622, 1.817, 17.785], [0.401, 7.243, 18.032], [3.964, 9.184, 22.014], [0.464, 0.15, 20.618], [0.465, 3.931, 22.005], [7.314, 5.662, 17.873], [3.967, 7.929, 20.431], [6.624, 9.049, 15.475], [7.463, 3.929, 22.003], [6.959, 0.3, 14.495], [2.215, -0.166, 22.435], [2.026, 1.413, 18.793], [3.572, 6.958, 16.733], [2.064, 6.185, 18.829], [2.216, 6.519, 20.912], [9.211, 2.638, 22.378], [5.701, 6.439, 18.88], [1.661, 3.653, 14.231], [1.244, 3.585, 18.48], [0.563, 0.237, 17.705], [9.218, 7.89, 22.388], [9.133, 6.907, 14.816], [8.645, 8.984, 15.027], [0.084, 4.954, 17.608], [7.465, 5.405, 20.619], [9.214, 1.268, 20.906], [2.436, 9.152, 14.536], [9.216, 6.521, 20.913], [2.217, 5.078, 22.432], [1.685, 8.92, 17.756], [9.36, 1.185, 18.686], [9.805, 9.121, 18.176], [8.938, 6.755, 18.753], [2.216, 2.638, 22.37], [0.46, 2.677, 20.42], [9.216, -0.167, 22.439], [2.215, 1.267, 20.901], [7.464, 2.678, 20.417], [0.624, 2.623, 16.884], [9.215, 5.078, 22.432], [0.466, 5.402, 20.618], [1.941, 0.937, 13.319], [0.465, 7.928, 20.431], [7.932, 8.82, 18.495], [0.465, 9.184, 22.013], [5.716, 6.52, 20.911], [5.714, 2.636, 22.372], [1.716, 1.82, 15.014], [0.09, 0.419, 15.716], [7.009, 7.123, 14.3], [3.966, 5.403, 20.614], [2.215, 7.89, 22.385], [5.516, 4.888, 16.99], [7.695, 5.476, 12.428], [1.952, 2.728, 11.357], [10.275, 10.074, 12.758], [4.883, 2.045, 11.298], [3.217, 7.903, 12.472], [1.38, 1.016, 11.577], [3.154, 3.805, 17.949], [8.222, 5.458, 16.111], [4.08, 1.382, 17.614], [8.164, 3.814, 17.956], [8.968, 0.562, 14.334], [9.421, 3.986, 16.377]]}, "run_times": ["melt and quench of 2 cells with the learned potential PET-MAD, 64 runs (157 atoms): 2,881 to 5,072 s each on 4 vCPUs (AMD EPYC, Intel Xeon).", "r²SCAN relaxation, 128 runs (157 atoms): 194 to 1,286 s each on 16 vCPUs (AMD EPYC, Intel Xeon).", "HSE06 single point, 4 runs (157 atoms): 409 to 692 s each on 16 vCPUs (AMD EPYC)."]}